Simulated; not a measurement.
{"molecule": "CoH", "what": "The cross section and rate for the ionisation of cobalt monohydride by electrons, with its polarisability, in the gas", "formula": "HCo", "about": "Each species is calculated as one molecule in vacuum, in its lowest form found. Molecules are chosen to fill series, and some have never been made.", "series": ["The ions of MH, in the gas", "The ions of CoX, in the gas", "The ions of CoHFₙ, in the gas", "The ions of CoHClₙ, in the gas", "The ions of CoH(CO)ₙ, in the gas"], "method": {"structure": "The lowest form found of the neutral, a triplet, from starts that the learned potential OrbMol-v2 proposed. It was relaxed in ωB97X-D3(BJ), in PySCF.", "cross_section": "The binary-encounter-Bethe (BEB) model of Kim and Rudd (Phys. Rev. A 50, 3954), a formula with no fitted constant, on the binding and kinetic energies of Hartree–Fock orbitals from PySCF 2.15.1. Those are in def2-TZVP. The level with the largest share (49%) of the orbital that ωB97X-D3(BJ)'s ion lacks is moved to ωB97M-V's vertical ionisation energy, as is any that lies above that, and the others keep Hartree–Fock's energies, which are often too deep. The rates depend strongly on those levels, so they're rougher than the peak. It's the total over all the ions that a collision gives, but leaves out excitation followed by autoionisation. Orbitals of like energies are listed together. Atoms beyond Ne have that basis uncontracted, and SBKJC core potentials, after Huo and Kim (Chem. Phys. Lett. 319, 576). Ionisation from those cores is left out.", "on_G₀W₀'s_levels": "The same sum, on ωB97X-D3(BJ)'s orbitals in that basis, with their binding energies from PySCF's G₀W₀ (density-fitted, by analytic continuation), and with no level moved. Each estimates a band of the photoelectron spectrum, without spin–orbit coupling, though beyond about 20 eV a real band often breaks up into satellites. Levels that DFT puts deeper than 40 eV only keep DFT's energies, and are marked so. A level's make-up is Löwdin's, in the free atoms' orbitals. Each spin has levels of its own, which only roughly stand for the ion's multiplets.", "dipole_and_polarisability": "ωB97M-V without its VV10 term, in PySCF, with all electrons in x2c-TZVPPall and diffuse functions. The polarisability is the electronic part alone, from the dipole in small static fields."}, "checks_against_measurements": ["On 1 measured peak cross section of a transition metal's compound, BEB on Hartree–Fock's levels is off by 0.30 Å² (2.0%), but that is too few to judge. BEB on G₀W₀'s levels is off by 9.7%.", "The rates, and the cross sections away from the peak, aren't checked.", "On 23 measured first photoelectron bands of transition metals' compounds (mostly closed shells), G₀W₀ is off by a mean of 0.25 eV (2.6%) and at most 0.7 eV, which passes the limit of 5% that was set beforehand. Their deeper levels aren't checked.", "On 16 measured polarisabilities (of hydrides, halides, three metallocenes and OsO4), ωB97M-V is off by a mean of 0.31 Å³ (3.6%), which passes the limit of 6% that was set beforehand, as do its trends. It had no case like this one, so this counts as unchecked."], "doubts": ["Some of these results are doubtful; see the notes after them."], "vertical_ionisation_energy_eV": {"ωB97M-V": 8.06, "PBE0-D3(BJ)": 7.95, "r²SCAN-D4": 8.18, "B2GP-PLYP-D3(BJ)": 7.49, "CCSD(T)": 7.9}, "Hartree–Fock_orbitals_[binding_eV,kinetic_eV,electrons]": [[7.3, 19.3, 1, "moved to the ionisation energy"], [10.3, 23.5, 1, "moved to the ionisation energy"], [12.7, 23.2, 1], [16.2, 216.3, 2], [17.0, 217.5, 2], [17.6, 205.3, 1], [18.6, 221.4, 2], [79.5, 114.6, 2], [82.4, 115.5, 2], [85.1, 115.7, 2], [124.0, 60.5, 1], [127.2, 60.8, 1]], "BEB_cross_section_Å²": {"10 eV": 0.556, "12 eV": 1.08, "15 eV": 1.8, "20 eV": 2.73, "30 eV": 3.82, "50 eV": 4.45, "70 eV": 4.46, "100 eV": 4.24, "200 eV": 3.45, "500 eV": 2.2, "1000 eV": 1.4}, "its_peak": {"eV": 60, "Å²": 4.49}, "BEB_rate_coefficient_for_Maxwellian_electrons_m³_per_s": {"kT = 2 eV": {"with_the_methods'_highest_and_lowest_ionisation_energies": [5.1e-16, 8.2e-16]}, "kT = 3 eV": {"with_the_methods'_highest_and_lowest_ionisation_energies": [2.7e-15, 3.8e-15]}, "kT = 5 eV": {"with_the_methods'_highest_and_lowest_ionisation_energies": [1.5e-14]}, "kT = 10 eV": {"with_the_methods'_highest_and_lowest_ionisation_energies": [4.3e-14, 5.1e-14]}}, "on_G₀W₀'s_levels": {"G₀W₀_levels_[binding_eV,kinetic_eV,electrons,make-up]": [[7.4, 107.9, 1, "51% Co 3d, 45% Co 4s"], [8.6, 201.8, 2, "99% Co 3d"], [8.7, 87.1, 1, "38% Co 4s, 35% Co 3d"], [10.1, 209.7, 2, "100% Co 3d"], [10.7, 59.4, 1, "59% H 1s, 28% Co 3d"], [11.0, 213.9, 2, "100% Co 3d"], [11.4, 118.6, 1, "58% Co 3d, 35% H 1s"], [66.0, 113.4, 3, "100% Co 3p", "DFT's"], [69.2, 114.5, 3, "100% Co 3p", "DFT's"], [104.1, 59.8, 1, "100% Co 3s", "DFT's"], [107.1, 60.1, 1, "100% Co 3s", "DFT's"]], "BEB_cross_section_Å²": {"8 eV": 0.031, "10 eV": 0.255, "12 eV": 0.678, "15 eV": 1.39, "20 eV": 2.33, "30 eV": 3.5, "50 eV": 4.52, "70 eV": 4.87, "100 eV": 5.0, "200 eV": 4.54, "500 eV": 3.1, "1000 eV": 2.02}, "its_peak": {"eV": 99, "Å²": 5.0}, "BEB_rate_coefficient_for_Maxwellian_electrons_m³_per_s": {"kT = 2 eV": 3.4e-16, "kT = 3 eV": 2e-15, "kT = 5 eV": 9.6e-15, "kT = 10 eV": 3.9e-14}, "agreement": "Its first level, at 7.40 eV, is 8% below ωB97M-V's vertical ionisation energy. Its peak is 11% above that on Hartree–Fock's levels, and its rate at kT = 3 eV is 30% below theirs."}, "in_ωB97M-V": {"dipole_moment_D": 2.86, "mean_polarisability_Å³": 6.48}, "atoms_in_ωB97X-D3(BJ)_Å": "Co 0.000 0.000 0.000; H 0.178 0.372 1.477", "notes_on_the_results": {"doubts": ["Hartree–Fock settled in another electronic state than DFT's, so the sum on its levels is rougher than usual.", "In the reference determinant of CCSD(T), CoH is a mixture of spins (⟨S²⟩ is 2.36, against 2.00 for a pure triplet), which makes CCSD(T) and B2GP-PLYP-D3(BJ) less sure.", "In B2GP-PLYP-D3(BJ), CoH slid away from the electronic state that it started in."]}, "run_times": ["ωB97X-D3(BJ) relaxations of a neutral species, with its vibrations, and its single points in four functionals and with spin–orbit coupling, and its ions at that structure, its Hartree–Fock orbitals and its dipole in small fields, in PySCF (2 atoms): 109 s on 4 vCPUs (AMD EPYC).", "ωB97X-D3(BJ) single points of a neutral and its cation, with the neutral's Hartree–Fock orbitals and G0W0 levels, in PySCF (2 atoms): 30 s on 4 vCPUs (AMD EPYC)."]}